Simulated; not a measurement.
{"formula": "Ba3Pt2Zn9", "space_group": "Immm", "property": "electric field gradients and quadrupole couplings", "method": {"name": "r²SCAN", "program": "dft", "known_error": "These runs use's own PAW data, which differ from the ground state's."}, "notes": ["The gradients are for atoms at rest. Vzz is the tensor's principal value of largest size. A coupling is the size of eQVzz/h, for the isotope's tabulated quadrupole moment Q (Stone, IAEA, INDC(NDS)-0833, 2021). A site's number counts its element's sites in the structure's order.", "Spin–orbit coupling is left out, which can move the gradients at and beside Pt. In our tests it moved some heavy elements' by next to nothing, and Bi's in Bi₂Se₃ by over half.", "We haven't compared a gradient at Pt with measurement, so the known error doesn't cover it."], "caution": "Some of these results are doubtful; see the notes after them.", "values": {"sites": {"Ba1": {"Vzz_1e21_V_per_m2": 21.8, "asymmetry": 0.67, "isotope": "137Ba", "quadrupole_coupling_size_MHz": 124, "highest_NQR_line_MHz": 66.6}, "Ba2": {"Vzz_1e21_V_per_m2": 12.8, "asymmetry": 0.27, "isotope": "137Ba", "quadrupole_coupling_size_MHz": 73.1, "highest_NQR_line_MHz": 37.0}, "Pt": {"Vzz_1e21_V_per_m2": 24.5, "asymmetry": 0.04, "Vzz_axis": "along b"}, "Zn1": {"Vzz_1e21_V_per_m2": 9.08, "asymmetry": 0.33, "isotope": "67Zn", "quadrupole_coupling_size_MHz": 26.8, "highest_NQR_line_MHz": 7.87}, "Zn2": {"Vzz_1e21_V_per_m2": 5.71, "asymmetry": 0.25, "isotope": "67Zn", "quadrupole_coupling_size_MHz": 16.9, "highest_NQR_line_MHz": 4.99}, "Zn3": {"Vzz_1e21_V_per_m2": -8.57, "asymmetry": 0.82, "isotope": "67Zn", "quadrupole_coupling_size_MHz": 25.3, "highest_NQR_line_MHz": 6.89}}}, "structure": {"cell": {"a": 4.453, "b": 11.031, "c": 12.778}, "sites": [["Ba", "2a", 0, 0, 0], ["Ba", "4i", 0, 0, 0.3081], ["Pt", "4h", 0, 0.2564, 0.5], ["Zn", "2d", 0.5, 0, 0.5], ["Zn", "8l", 0, 0.2906, 0.1024], ["Zn", "8l", 0, 0.3005, 0.306]], "relaxed_in": "r²SCAN", "starting_structure": "a calculated one from the Alexandria database"}, "ground_state": {"method": "r²SCAN", "program": "dft", "energy_above_hull_meV_per_atom": 98, "magnetic_order": "none"}, "notes_on_the_results": {"notes": ["At Pt, a coarser mesh of k-points changes the gradient by 5%.", "By Löwdin's projections in the DFT code, Pt's d orbitals hold 9.33 electrons, and dxy + dx²−y² − (dxz + dyz)/2 − dz² is −0.06, with z along the axis of Vzz. These counts move charge from anions to cations, so they compare only between sites with like neighbours, and to about 0.03 electron. A positive imbalance makes Vzz more positive, but uneven p orbitals, which aren't counted, often outweigh it.", "The gradient at Pt is what is left of large parts that cancel.", "At Ba1, Ba2, Zn1, Zn2 and Zn3, a coarser mesh of k-points may change the gradient by up to a quarter, or by 0.04 × 10²¹ V/m² where it is small.", "Where the asymmetry is near 1, Vzz's sign and axis say little."]}, "run_times": {"this_property": ["r²SCAN single point with electric field gradients (14 atoms, 640 k-points): 73 s on 4 vCPUs (Intel Xeon).", "r²SCAN single point with electric field gradients on a coarser k-mesh as a check (14 atoms, 288 k-points): 34 s on 4 vCPUs (Intel Xeon).", "r²SCAN single point (14 atoms, 288 k-points): 28 s on 16 vCPUs (Intel Xeon).", "Together these used 15 vCPU-minutes."]}}